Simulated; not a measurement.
{"material": "amorphous Ta₆₁Ti₃₉ oxide", "family": "optical oxide films and glasses", "design": {"base": "Ti", "second": "Ta", "second_percent": 61, "third": null, "third_percent": 0, "fourth": null, "fourth_percent": 0}, "nominal_atomic_percent": {"O": 69.74, "Ta": 18.46, "Ti": 11.8}, "method": "The learned potential PET-MAD-S 1.6 cooled 6 melts of about 98 atoms (starting temperature 3900 to 4400 K) at 86 to 97 K/ps, with its pressure corrected to DFT's, to 45% of their starting temperature, and then to 300 K in a few ps. r²SCAN+rVV10 then relaxed each glass's atoms and volume at 0 K. Springs kept the hot anions from pairing. So fast a quench leaves more disorder than a real glass has, and the composition may really crystallise or unmix. VASP then calculated the cells in r²SCAN+rVV10 at one k-point, without spin. A cell counts as relaxed if no force is over 0.15 eV/Å. A learned potential proposes how the ions follow a strain or a field, and directions in which it slides are pinned. That can leave one cell's modulus a fifth too high. The moduli are Voigt's averages, an upper bound. Neighbours are counted within 1.32 times the cation's usual distance to its three nearest anions, and their means are over the cations. The mean bond length averages each kind of bond's median. The formation energy is from the elements' crystals and molecules, whose runs had their own cutoff and k-meshes, with no correction. The electrons' responses are plain r²SCAN's. The spectrum is of independent electrons on a finer mesh, with the empty bands raised by HSE06's shift. Tauc's line is fitted where α is 30,000 to 200,000 per cm, and no gap is given where it ends well below the cells' lowest transitions. The index is at 633 nm, from ε∞ in a finite field, with that spectrum's dispersion.", "check_against_measurements": {"summary": "Against measurements on dense films and bulk glasses of oxides and oxynitrides, this method's mean error, and its root-mean-square error in a change, were: density 1% low and 5% (45 cases); Young's modulus 18% low and 21% (29 cases); index 1% high and 3% (34 cases); dielectric constant κ 3% low and 37% (76 cases); Tauc gap 13% low and 23% (31 cases, and 1 with no value). Over amorphous materials of all sorts, they were 1% high and 2% for 50 bond lengths, and 1% high and 13% for 53 coordination numbers. No formation energy or thermal conductivity was compared.", "properties": {"density": {"bar": "met", "least_change_taken_as_resolved": "12%"}, "Young's modulus": {"bar": "missed, with an error in a change of 21% (23% among films), against a bar of 11% and 64% for predicting no change", "least_change_taken_as_resolved": "26%"}, "refractive index": {"bar": "missed, with an error in a change of 4.1% among films, against a bar of 3.5% and 19% for predicting no change", "least_change_taken_as_resolved": "7%"}, "dielectric constant κ": {"bar": "missed, with an error in a change of 37% (45% among films), against a bar of 15% and 90% for predicting no change", "least_change_taken_as_resolved": "57%"}, "Tauc gap": {"bar": "missed, with an error in a change of 23%, against a bar of 9% and 39% for predicting no change", "least_change_taken_as_resolved": "26%"}, "mean bond length": {"bar": "missed, with an error in a change of 2.7% among films, against a bar of 2% and 22% for predicting no change", "least_change_taken_as_resolved": "4%"}, "mean coordination number": {"bar": "missed, with an error in a change of 13% (15% among films), against a bar of 10% and 69% for predicting no change", "least_change_taken_as_resolved": "17%"}}}, "density_g_per_cm3": {"mean": 6.456, "standard_error": 0.123, "cells": 6}, "youngs_modulus_gpa": {"mean": 101.984, "standard_error": 9.049, "cells": 6}, "refractive_index": {"mean": 2.204, "standard_error": 0.035, "cells": 4}, "static_dielectric_constant": {"mean": 22.043, "standard_error": 1.572, "cells": 4}, "tauc_gap_ev": {"mean": 4.297, "standard_error": 0.051, "cells": 4}, "mean_coordination": {"mean": 5.633, "standard_error": 0.116, "cells": 6}, "mean_bond_length_angstrom": {"mean": 1.952, "standard_error": 0.017, "cells": 6}, "formation_energy_ev_per_atom": {"mean": -3.114, "standard_error": 0.008, "cells": 6}, "reuss_lower_bound_on_youngs_modulus_gpa": 87.689, "neighbours": {"O": {"Ta": {"number": 1.547, "median_distance_angstrom": 1.972}, "Ti": {"number": 0.897, "median_distance_angstrom": 1.917}}, "Ta": {"O": {"number": 5.843, "median_distance_angstrom": 1.972}}, "Ti": {"O": {"number": 5.304, "median_distance_angstrom": 1.917}}}, "spectrum": {"note": "Near and below the gap it includes the defect states that so fast a quench leaves.", "photon_energy_ev": [3.3, 3.8, 4.3, 4.8, 5.3, 5.8, 6.3, 6.8, 7.3], "epsilon_2": [0.0, 0.0, 0.068, 0.846, 3.022, 4.9, 5.658, 5.803, 5.595]}, "notes_on_the_results": {"remarks": ["HSE06's highest filled and lowest empty levels at Γ, which may be a defect's, lie 4.29, 4.47, 4.16, 4.10 eV apart in the cells. It puts the six levels on each side of the gap 1.17 eV further apart, on average, than r²SCAN does.", "Tauc's line is fitted to the cells' mean r²SCAN spectrum of independent electrons, raised by that much, where α is 30,000 to 200,000 cm⁻¹. α first reaches 10,000 cm⁻¹ at 4.45 eV and 100,000 cm⁻¹ at 4.90 eV.", "The cells' own indices are 2.204, 2.113, 2.284, 2.212, and those cells' mean density is 6.397 g/cm³."]}, "run_times": ["melt and quench on the learned potential PET-MAD-S 1.6, 6 runs (96 to 99 atoms): 4,000 to 5,630 s each on 4 vCPUs (Intel Xeon).", "r²SCAN+rVV10 relaxation in VASP, 6 runs (96 to 99 atoms): 530 to 2,783 s each on 16 vCPUs (AMD EPYC).", "r²SCAN response to a field in VASP, 4 runs (96 to 99 atoms): 1,227 to 3,271 s each on 16 vCPUs (AMD EPYC, Intel Xeon).", "r²SCAN+rVV10 force constants in VASP, 4 runs (96 to 99 atoms): 537 to 1,037 s each on 16 vCPUs (AMD EPYC, Intel Xeon).", "r²SCAN+rVV10 elastic constants in VASP, 6 runs (96 to 99 atoms): 949 to 2,565 s each on 16 vCPUs (AMD EPYC, Intel Xeon).", "HSE06 levels in VASP, 4 runs (96 to 99 atoms): 167 to 319 s each on 16 vCPUs (AMD EPYC, Intel Xeon).", "r²SCAN optical spectrum in VASP, 4 runs (96 to 99 atoms): 549 to 1,067 s each on 16 vCPUs (AMD EPYC)."]}